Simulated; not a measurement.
{"formula": "Ba2GeS4", "space_group": "Pnma", "property": "effective masses", "method": {"name": "r²SCAN+rVV10 without spin–orbit coupling or phonons, as the bare bands' conductivity masses, averaged over each edge's carriers at 300 K", "program": "The DFT code and BoltzTraP2 26.3.1", "known_error": "In our tests against HSE06 with spin–orbit coupling, r²SCAN's mean masses were 8% off for the electrons of 12 semiconductors and 13% off for the holes of nine, which were mostly too light."}, "notes": ["A carrier's mass is the harmonic mean over directions.", "The distance to the next band is the least at one k-point, among the states within 0.1 eV of the edge.", "The remaining notes are on the crystal's structure and ground state.", "A real form can lie above another if it is made at high pressure or temperature. DFT can also misrank two forms, as r²SCAN puts rutile above anatase, and hcp Co above bcc.", "The gap in r²SCAN+rVV10 is typically 20 to 30% too narrow, by our tests."], "values": {"electron_mass_mₑ": 0.63, "electron_masses_by_direction_mₑ": {"along b": 0.32, "along c": 0.7, "along a": 4.2}, "electron_density_of_states_mass_mₑ": 0.93, "effective_density_of_conduction_states_at_300_K_per_cm3": 2.2e+19, "conduction_bottom_at": "Γ", "distance_to_the_next_conduction_band_eV": 0.09, "hole_mass_mₑ": 0.88, "hole_masses_by_direction_mₑ": {"along b": 0.34, "along c": 3.0, "along a": 6.0}, "hole_density_of_states_mass_mₑ": 1.7, "effective_density_of_valence_states_at_300_K_per_cm3": 5.7e+19, "valence_top_at": "Γ", "distance_to_the_next_valence_band_eV": 0.0}, "structure": {"cell": {"a": 8.963, "b": 6.831, "c": 12.279}, "sites": [["Ba", "4c", 0.0186, 0.25, 0.1704], ["Ba", "4c", 0.3738, 0.25, 0.9179], ["Ge", "4c", 0.2725, 0.25, 0.5754], ["S", "4c", 0.0161, 0.25, 0.9048], ["S", "4c", 0.1877, 0.25, 0.4062], ["S", "8d", 0.1743, 0.5131, 0.6471]], "relaxed_in": "r²SCAN+rVV10", "starting_structure": "a measured one from the Crystallography Open Database"}, "ground_state": {"method": "r²SCAN+rVV10", "program": "dft", "energy_above_hull_meV_per_atom": 15, "magnetic_order": "none"}, "notes_on_the_results": {"notes": ["The remaining notes are on the crystal's structure and ground state.", "The crystal lies 15 meV per atom above another structure of this formula, one built by analogy with a form of Sr₂GeS₄, in space group P2_1/m."]}, "run_times": {"this_property": ["r²SCAN+rVV10 single point with band energies, 6 runs (28 atoms, 18 k-points): from 19 s (bands at 20 k-points) to 94 s (bands at 320 k-points) on 16 vCPUs (AMD EPYC), summing to 4.8 min.", "BoltzTraP2, band interpolation and Boltzmann transport (28 atoms, 14 bands, 434 irreducible k-points): 10 s on 4 vCPUs (AMD EPYC).", "Together these used 77 vCPU-minutes."]}}